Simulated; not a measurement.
{"formula": "BaMn2As2", "space_group": "I4/mmm", "property": "relaxed structure and ground state", "method": {"name": "rev-vdW-DF2", "program": "VASP 6.6.1", "in_general": "The crystal is relaxed with density functional theory in VASP, a plane-wave PAW code, using rev-vdW-DF2, a nonlocal van der Waals functional, with spin. DFT starts from a learned potential's guess (PET-MAD or PET-OMat) where that lies near the starting structure, and from the starting structure too where the guess goes far. A few collinear magnetic orders are tried wherever a moment survives, and the relaxation keeps the starting symmetry unless such an order lowers it. All this is at 0 K, for perfectly ordered crystals, without zero-point energy, spin–orbit coupling or a Hubbard U. VASP gives the energies, forces and stresses, and our own optimiser moves the atoms and the cell, with the stress corrected for the finite cutoff.", "caveats": ["This functional's exchange is a GGA's, which makes a magnetic insulator's gap far too narrow, or closes it. In our test rev-vdW-DF2 gave NiCl₂ 1.0 eV, where HSE06 gave 4.2."]}, "notes": ["This functional's exchange is a GGA's, which makes a magnetic insulator's gap far too narrow, or closes it. In our test rev-vdW-DF2 gave NiCl₂ 1.0 eV, where HSE06 gave 4.2."], "values": {"volume_Å3_per_atom": 21.72, "density_g_per_cm3": 6.07, "formation_energy_eV_per_atom": -0.684, "band_gap_eV": 0.0, "magnetic_order": "antiferromagnetic", "net_spin_moment_μB_per_formula_unit": 0.0, "largest_atomic_spin_moment_μB": 3.26}, "structure": {"cell": {"a": 4.057, "c": 13.199}, "sites": [["Ba", "2a", 0, 0, 0], ["Mn", "4d", 0, 0.5, 0.25], ["As", "4e", 0, 0, 0.3584]], "relaxed_in": "rev-vdW-DF2", "starting_structure": "a calculated one from the Materials Project", "before_relaxation": {"space_group": "I4/mmm", "cell": {"a": 4.264, "c": 13.381}, "sites": [["Ba", "2a", 0, 0, 0], ["Mn", "4d", 0, 0.5, 0.25], ["As", "4e", 0, 0, 0.3619]]}}, "notes_on_the_results": {"notes": ["Relaxed BaMn₂As₂: space group I4/mmm, 5 atoms in the primitive cell, 21.72 Å³ per atom, 6.07 g/cm³", "Neighbours: Ba has 8 As at 3.42 Å [BaAs₈ cube]. Mn has 4 As at 2.48 Å and 4 Mn at 2.87 Å [MnAs₄ tetrahedron]. As has 4 Mn at 2.48 Å and 4 Ba at 3.42 Å. The shortest Ba–Mn distance is 3.87 Å.", "DFT ends in this structure both from the starting structure and from a learned potential's guess.", "Formation energy: −0.684 eV per atom, from bcc Ba (space group Im-3m), antiferromagnetic γ-Mn (space group I4/mmm, not its usual form) and grey As (space group R-3m).", "Magnetism: antiferromagnetic, with no net moment. Spins are opposed in all of the Mn–Mn pairs at 2.87 Å and in none at 4.06 Å. The spins form alternating (101) layers, 1.9 Å apart. The moments within atomic spheres, whose radii are about 0.4 of each atom's shortest bond and so grow with it, are Mn ±3.26 μB.", "This is the lowest state found from 22 collinear starts. On one structure close to the final one, rougher runs with fewer k-points give the states these energies in meV per Mn, by the share of Mn–Mn pairs that are opposed: this order (all at 2.87 Å and all at 6.60 Å), −339; all at 2.87 Å and none at 6.60 Å, −306; half at 2.87 Å and none at 6.60 Å, −164; half at 2.87 Å and half at 6.60 Å, −157; parallel (2.2 μB on Mn), 0. With each relaxed and with the full k-points, this state lies 202 meV per Mn below parallel spins. The list leaves out further states, from +9.4 up.", "Band gap (rev-vdW-DF2): none, or under 0.05 eV, as the valence and conduction bands touch or nearly do. They are at most 0.04 eV apart, and the search goes no further. The density of states at the Fermi level, averaged over about 0.1 eV, is 0.04 per eV per atom."]}, "run_times": {"this_calculation": ["VASP, rev-vdW-DF2 single point, 31 runs: from 35 s (5 atoms, 243 k-points, spin-polarised, light settings) to 5.9 min (10 atoms, 128 k-points, spin-polarised, light settings) on 16 vCPUs, summing to 54 min.", "VASP, rev-vdW-DF2 single point, 3 runs (20 atoms, spin-polarised): from 3.4 min (64 k-points, light settings) to 12 min (128 k-points) on 32 vCPUs, summing to 23 min.", "The learned potential PET-OMat, finite-difference Hessian to precondition DFT's relaxation, 6 runs: from 8 s to 11 s (both of those: 5 atoms) on 4 vCPUs (Intel Xeon), summing to 57 s.", "VASP, rev-vdW-DF2 relaxation, 5 runs (5 atoms, spin-polarised): from 2.1 min (72 k-points, 3 steps) to 9.4 min (75 k-points, 9 steps) on 16 vCPUs, summing to 26 min.", "VASP, rev-vdW-DF2 relaxation (20 atoms, 64 k-points, spin-polarised, 6 steps): 25 min on 32 vCPUs (AMD EPYC).", "VASP, rev-vdW-DF2 single point with band energies (5 atoms, 512 k-points, bands at 464 k-points, spin-polarised): 6.7 min on 16 vCPUs (AMD EPYC).", "Together these used 48 vCPU-hours."]}}